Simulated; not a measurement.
{"formula": "C18H12Br2F4N2", "space_group": "P-1", "property": "orbital make-up of the electronic states", "method": {"name": "r²SCAN+rVV10, with Löwdin's projections of the states", "program": "our DFT code", "known_error": "In our tests on 61 crystals, our DFT code and VASP agreed within 0.05 eV on a centre and 1 point on a share nine times in ten, but another choice of orbitals often changes a share by 10 to 60% of itself, and typically moves a centre by 0.1 eV, or by 0.3 for an early metal's d and 0.7 for a metal's p."}, "notes": ["Our DFT code projects the states on free atoms' orbitals, made orthogonal by Löwdin's method, and our own script averages over energy, so counts and shares are approximate.", "A shell's centre is the mean energy of the middle 80% of its filled states, over all its element's atoms, and its marks are the means around their 10% and 90% points. Its count includes its share of the bonds, so a formally empty shell has one too.", "What a shell has below the lowest energy that is counted, as in the 2s bands of N, O and F, is left out, so its count can be short.", "Energies are from the valence-band top, and states are counted down to −12 eV. A shell may have gaps between its marks, so its centre is a mean and needn't be a level. Weight in a distant band can pull a mark far out, and the centre too.", "The shares of the highest filled and the lowest empty state are means over any states that are degenerate with them. Those within 0.3 eV can differ, since a flatter band nearby can outweigh that state.", "The rest of the states lies in shells that aren't named, such as most elements' outer s, or in no orbital, as between the atoms.", "These states are calculated without spin–orbit coupling, which would split Br 4p.", "The remaining notes are on the crystal's structure and ground state.", "In a crystal of molecules, the gap in r²SCAN+rVV10 was typically 35 to 45% narrower than by G₀W₀ in our tests."], "structure": {"cell": {"a": 6.756, "b": 7.284, "c": 9.07, "alpha": 82.94, "beta": 84.81, "gamma": 76.29}, "sites": [["C", "2i", 0.0206, 0.3434, 0.105], ["C", "2i", 0.0814, 0.4787, 0.8571], ["C", "2i", 0.1036, 0.3198, 0.9609], ["C", "2i", 0.1939, 0.7609, 0.3948], ["C", "2i", 0.3102, 0.6005, 0.3105], ["C", "2i", 0.3655, 0.4144, 0.3768], ["C", "2i", 0.366, 0.6332, 0.1596], ["C", "2i", 0.474, 0.2739, 0.2907], ["C", "2i", 0.4718, 0.4836, 0.0807], ["H", "2i", 0.0414, 0.8154, 0.3539], ["H", "2i", 0.1781, 0.7173, 0.5137], ["H", "2i", 0.2693, 0.8798, 0.3771], ["H", "2i", 0.3272, 0.3787, 0.4937], ["H", "2i", 0.3268, 0.775, 0.1025], ["H", "2i", 0.5211, 0.1281, 0.3409], ["N", "2i", 0.4728, 0.6954, 0.8534], ["Br", "2i", 0.2456, 0.0799, 0.9106], ["F", "2i", 0.0392, 0.1961, 0.2097], ["F", "2i", 0.1582, 0.4623, 0.7172]], "relaxed_in": "r²SCAN+rVV10", "starting_structure": "a measured one from the Crystallography Open Database"}, "values": {"filled_shells": {"C 2p": {"electrons_per_atom": 2.7, "centre_eV": -4.84, "lower_mark_eV": -9.5, "upper_mark_eV": -0.8}, "H 1s": {"electrons_per_atom": 0.7, "centre_eV": -5.02, "lower_mark_eV": -9.0, "upper_mark_eV": -2.6}, "N 2p": {"electrons_per_atom": 3.6, "centre_eV": -3.17, "lower_mark_eV": -8.9, "upper_mark_eV": -0.5}, "Br 4p": {"electrons_per_atom": 4.9, "centre_eV": -2.44, "lower_mark_eV": -5.7, "upper_mark_eV": -0.7}, "F 2p": {"electrons_per_atom": 5.2, "centre_eV": -6.26, "lower_mark_eV": -9.5, "upper_mark_eV": -3.5}}, "shares_within_0.3_eV_of_the_valence_band_top_percent": {"C 2p": 71, "Br 4p": 18, "F 2p": 6, "N 2p": 4, "the rest": 1}, "shares_within_0.3_eV_of_the_conduction_band_bottom_percent": {"C 2p": 75, "N 2p": 19, "H 1s": 1, "the rest": 4}, "shares_of_the_highest_filled_state_percent": {"C 2p": 47, "Br 4p": 42, "F 2p": 6, "N 2p": 4, "the rest": 1}, "shares_of_the_lowest_empty_state_percent": {"C 2p": 77, "N 2p": 17, "H 1s": 1, "the rest": 5}}, "ground_state": {"method": "r²SCAN+rVV10", "program": "our DFT code", "energy_above_hull_meV_per_atom": 342, "magnetic_order": "none"}, "run_times": {"this_property": ["Our DFT code, r²SCAN+rVV10 single point with density of states (38 atoms, 48 k-points, 504-point k-mesh for the density of states): 88 s on 16 vCPUs (AMD EPYC)."]}}